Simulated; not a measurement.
{"formula": "Sr4CrTa3O12", "space_group": "Im-3m", "property": "orbital make-up of the electronic states", "method": {"name": "r²SCAN+U (U = 1 eV on Cr), with Löwdin's projections of the states", "program": "our DFT code", "known_error": "In our tests on eleven compounds of Cr to Ni, VASP's U, which acts on other orbitals than our DFT code's, gave the d states 1 to 9 points more of the valence edge, in one made the lowest empty state another band's, and moved the d states' centre up by up to 0.4 eV and the anion's p down by up to 0.6 in the five where those were compared, while another choice of orbitals often changes a share by 10 to 60% of itself."}, "notes": ["Our DFT code projects the states on free atoms' orbitals, made orthogonal by Löwdin's method, and our own script averages over energy, so counts and shares are approximate.", "A shell's centre is the mean energy of the middle 80% of its filled states, over all its element's atoms, and its marks are the means around their 10% and 90% points. Its count includes its share of the bonds, so a formally empty shell has one too.", "What a shell has below the lowest energy that is counted, as in the 2s bands of N, O and F, is left out, so its count can be short.", "Energies are from the Fermi level, and states are counted down to −12 eV. A shell may have gaps between its marks, so its centre is a mean and needn't be a level. Weight in a distant band can pull a mark far out, and the centre too.", "The U lowers the filled states of the shell that it acts on and raises the empty ones, so these figures depend on its size.", "Densities of states are of both spins, and are converged to about 5%, except beside narrow peaks and in dips. Those at the Fermi level are averaged over about 0.1 eV, so beside a steep edge they take in its tail.", "The rest of the states lies in shells that aren't named, such as most elements' outer s, or in no orbital, as between the atoms. Most metals' empty p shells aren't projected on, so their neighbours' counts and shares take in part of that weight.", "The empty d shell of Sr is projected on for the shares, and not for the counts.", "The d shell of Sr is wide enough to take in part of the neighbours' states, so its weight at the Fermi level can be too high.", "These states are calculated without spin–orbit coupling, which would split Ta 5d.", "The remaining notes are on the crystal's structure and ground state.", "r²SCAN+U can choose the wrong magnetic order, or give one to a crystal that really has none."], "caution": "The crystal's structure or ground state is in some doubt; see the notes after the results.", "values": {"filled_shells": {"Cr 3d": {"electrons_per_atom": 4.2, "centre_eV": -4.8, "lower_mark_eV": -7.7, "upper_mark_eV": -2.7}, "Ta 5d": {"electrons_per_atom": 2.7, "centre_eV": -6.8, "lower_mark_eV": -9.1, "upper_mark_eV": -0.4}, "O 2p": {"electrons_per_atom": 5.1, "centre_eV": -6.46, "lower_mark_eV": -8.5, "upper_mark_eV": -4.7}}, "states_at_the_fermi_level_per_eV_per_atom": 0.18, "mean_states_per_eV_per_atom_in_ranges_from_the_fermi_level": {"−1.5 to 0 eV": 0.067, "−0.3 to 0 eV": 0.14, "0 to 0.3 eV": 0.18, "0 to 1.5 eV": 0.36}, "shares_at_the_fermi_level_percent": {"Ta 5d": 72, "O 2p": 17, "Sr 4d": 4, "Cr 3d": 4, "the rest": 2}, "states_at_the_fermi_level_per_eV_per_atom_of_its_element": {"Sr 4d": 0.038, "Cr 3d": 0.14, "Ta 5d": 0.85, "O 2p": 0.05}}, "structure": {"cell": {"a": 7.989}, "sites": [["Sr", "8c", 0.25, 0.25, 0.25], ["Cr", "2a", 0, 0, 0], ["Ta", "6b", 0, 0.5, 0.5], ["O", "12d", 0.25, 0, 0.5], ["O", "12e", 0.2504, 0, 0]], "relaxed_in": "r²SCAN+U (U = 1 eV on Cr)", "starting_structure": "a calculated one from the Alexandria database"}, "ground_state": {"method": "r²SCAN+U", "program": "our DFT code", "energy_above_hull_meV_per_atom": 79, "magnetic_order": "ferromagnetic"}, "notes_on_the_results": {"notes": ["Within 1.5 eV of the Fermi level the density of states, per eV and atom and averaged over about 0.1 eV, is highest (0.74) at the upper end of that range. Unaveraged, it is under 0.002, as in a gap or a very light band, from about −3.02 to −1.07 eV.", "The remaining notes are on the crystal's structure and ground state.", "The lowest calculated mixture of competing phases rests on the fitted energy of Cr, with which that metal's compounds are usually off by 0.1 eV for each of its atoms, and seldom by over 0.3. Alloys and other metal-rich compounds of Cr are left out in r²SCAN+U, and one of them might lower the mixture.", "The electrons with a U may settle in several states, and this is the lowest that a search found in this cell.", "The ground state's Fermi level lies about 1.1 eV above a gap of about 1.9 eV, with 2 electrons between them for every 20 atoms.", "The crystal comes out as a metal with its U, which suits insulators: a U favours moments, and an order of charges or orbitals that would open a gap can be missed."]}, "run_times": {"this_property": ["Our DFT code, r²SCAN+U single point with density of states, 2 runs (20 atoms, 7×7×7 k-mesh, 12×12×12 k-mesh for the density of states, spin-polarised): 27 to 37 s each on 16 vCPUs (AMD EPYC).", "Of these, the runs added for the analysis of the shells (methods run: r²SCAN+U) used 7.2 vCPU-minutes.", "Of these, the runs added for the analysis of the Fermi level (methods run: r²SCAN+U) used 9.9 vCPU-minutes.", "A calculation may also rest on runs that weren't added for it."]}}